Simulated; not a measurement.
{"property": "XPS core-level shifts at a defect", "host": "4H-SiC", "formula": "SiC", "space_group": "P6_3mc", "defect": "Ti on a site of Si next to an interstitial C", "symbol": "Ti_Si–C_i(+2)", "charge": 2, "series": ["Core-level shifts of Ti in 4H-SiC", "Core-level shifts of the host's atoms around a guest on a site of Si next to an interstitial C in 4H-SiC"], "method": "Every value is calculated by DFT, and not measured, in the plane-wave PAW program VASP 6.6.1. The cell has 160 sites, on a lattice from r²SCAN in our DFT code, with one mean-value k-point, a cutoff of 410 eV and the PAW files C, Si_GW and Ti_sv. The start is the lowest state of this charge in an earlier search of many sites, shapes and spins, in r²SCAN and HSE06. Its relaxation is in the meta-GGA r²SCAN, as a closed shell. That state's bonds, charges and core levels are used to choose at most three atoms, within 5.5 Å of the defect. On that structure, r²SCAN, the screened hybrid HSE06 and the GGA PBEsol give each one's binding energy as the difference of two total energies (ΔSCF), without and with a whole core hole. Its electron leaves the cell, the valence electrons relax, and the atoms and the other core electrons are held. The hole has no spin, and there is no spin–orbit coupling. Such an energy holds a constant of the PAW file, so only its shift is given, from a reference in the same supercell. Our own code aligns each cell with the perfect one by its far atoms' core levels, and takes out the potential of a charged defect's images, as Kumagai and Oba's point charges (Phys. Rev. B 89, 195205) in the crystal's calculated static permittivity. Bader charges are from critic2, with the smooth valence density summed in the whole density's basins, so they can differ from all-electron ones. The warm-ups start from neutral atoms' density, which in a charged cell draws a harmless warning from VASP's mixer (BRMIX).", "definitions": "A positive shift is to a higher binding energy. It's that between two peaks of one sample, with one Fermi level, in the limit of few defects. A defect that moves the Fermi level also moves all the peaks together, which isn't counted. A charged defect's own potential is counted, with no screening by free carriers or by a nearby defect of the other sign. The initial-state part is from the Kohn–Sham core level in the ground state, and the screening part is the rest, which is negative where the electrons screen the hole better than at the reference. The final state is the one that an SCF with a closed shell reached, and there are no satellites, widths or intensities. Few atoms lie beside a dilute defect, so a shift doesn't show that its peak could be seen. A small v is a vacancy.", "lab_check": "This method missed its lab check, whose mark was a mean miss of 25%. On 36 shifts of a host's atom with one or two known bonds changed, r²SCAN's mean miss was 0.63 eV, or 56% of the measured shifts' mean size (59% in HSE06 and 52% in PBEsol). Of the 34 that were measured at 0.3 eV or more, it gave 33 the right sign and 1 almost no shift, but it gave the smaller shift of Si–H in silicon the wrong sign. All are lines of O, C, Si, Ge or As, so no metal's line was checked, and none was measured at a lone defect in a bulk crystal. They are of the same bond at a surface, at an interface or in a film, where its strain, screening and charge differ. Our shift was too large in 13 of the 14 where our defect was charged (mostly O–H), and too small in 15 of the 22 where it was neutral. On 6 shifts between two forms of a guest, mostly in heavily doped or implanted samples, r²SCAN's mean miss was 2.55 eV (89%), with every sign right. Most of that miss is from two shifts in SiO₂ between forms of opposite charge, which it made about 2.5 times too large.", "known_error": "In our tests in r²SCAN, a cell about twice as large moved 35 shifts at 16 charged defects by a mean 0.02 eV (1.5% of their mean size) and at most 0.08, and 12 shifts at 6 neutral ones by a mean 0.04 eV (6%) and at most 0.15, at a deep defect in silicon. A cutoff of 600 eV with harder PAW files for the light elements moved 20 shifts by a mean 0.01 eV (0.7%). Like atoms' core levels in the perfect cells differ by up to 0.04 eV, and mostly by under 0.01, so a shift of under 0.1 eV means little. Searching 61 defects again, with three times the random moves, found a lower state at 7 of their 183 stable charges (4%).", "notes": ["In our tests on a few gas molecules, the frozen core of this PAW file for Si made Si 2p shifts about 10% larger than all-electron ΔSCF's in PySCF with bonds to F or Cl, and about 20% with bonds to O."], "lines": [{"line": "Ti 2p", "atom": "Ti2", "which": "the defect's own Ti", "neighbours_in_r²SCAN": "6 C at 1.98 to 2.80 Å and 3 Si at 2.62 to 2.64 Å", "against": "the line of Ti_Si(0) in the same crystal", "shift_eV": {"r²SCAN": 0.65, "HSE06": 0.69, "PBEsol": 0.63}, "agreement_between_methods": "The three methods agree on the sign. They span 0.06 eV, or 9% of their mean size.", "parts_in_r²SCAN_eV": {"initial_state": 0.74, "screening": -0.09}, "alignment_and_images_included_in_r²SCAN_eV": 0.69, "reference_sites_in_r²SCAN": [{"neighbours": "4 C at 2.00 to 2.02 Å", "Bader_charge_e": 1.77}]}, {"line": "C 1s", "atom": "C1", "which": "part of the defect itself, on no site of C's own or sharing one", "neighbours_in_r²SCAN": "1 C at 1.27 Å, 1 Si at 1.89 Å and 1 Ti at 2.13 Å", "against": "the mean line of C's sites in the perfect crystal", "no_value": {"r²SCAN": "With the core hole, the far atoms feel about half of the usual charge or less, by a rough test of ours. So unless a filled defect level is only polarised, the valence band may have given the defect much of an electron, leaving a hole spread over the cell, whose energy this cell can't give."}}, {"line": "Si 2p", "atom": "Si4", "which": "of the Si at and around the defect, the one with the largest initial-state shift, which is on or near a site of its own, 1.9 Å from the nearest part of the defect", "neighbours_in_r²SCAN": "4 C at 1.84 to 1.89 Å", "against": "the line of Si on the same kind of site in the perfect crystal", "shift_eV": {"r²SCAN": 1.16, "HSE06": 1.24, "PBEsol": 1.08}, "shift_from_the_mean_line_of_all_its_sites_eV": {"r²SCAN": 1.18, "HSE06": 1.26, "PBEsol": 1.1}, "agreement_between_methods": "The three methods agree on the sign. They span 0.16 eV, or 14% of their mean size.", "parts_in_r²SCAN_eV": {"initial_state": 1.21, "screening": -0.05}, "alignment_and_images_included_in_r²SCAN_eV": 0.69, "reference_sites_in_r²SCAN": [{"share": 0.5, "neighbours": "4 C at 1.88 to 1.89 Å", "Bader_charge_e": 2.74, "shift_from_the_mean_eV": -0.02}, {"is_this_atom's": true, "share": 0.5, "neighbours": "4 C at 1.89 to 1.90 Å", "Bader_charge_e": 2.73, "shift_from_the_mean_eV": 0.02}]}], "structure_in_r²SCAN": {"shape": "One Ti lies 0.74 Å from a 4-fold site of Si, with 6 C at 1.98 to 2.80 Å and 3 Si at 2.62 to 2.64 Å. One C lies 0.86 Å from a 4-fold site of C, with 1 C at 1.27 Å, 1 Si at 1.89 Å and 1 Ti at 2.13 Å. Those two atoms are 2.13 Å apart. Of the host's other atoms, these have drawn apart: Si–C from 1.89 to 2.55 Å. The site of Si that holds Ti is of kind 1 of 2, which has 4 C at 1.88 to 1.89 Å in the perfect crystal. The site of C that holds C and C is of kind 2 of 2, which has 4 Si at 1.89 Å in the perfect crystal.", "largest_force_eV_per_Å": 0.03, "triplet_above_the_closed_shell_at_this_structure_and_k_point_eV": 1.92, "nearest_and_most_shifted_atoms": {"columns": "atom, x, y and z (Å from the defect's middle), and initial-state shift (eV; C 1s, Si 2p and Ti 2p) from its own site in the perfect crystal, or for one of the defect's own atoms from its reference", "rows": ["C1 0.256 0.147 1.021 +2.78", "Ti2 -0.256 -0.147 -1.021 +0.74", "C3 -0.653 -0.381 1.739 +2.57", "Si4 1.512 0.870 2.237 +1.21", "C5 -0.290 1.831 -0.961 +0.54", "C6 1.439 -1.168 -0.961 +0.54", "C7 -1.971 -1.140 -0.924 +0.58", "C8 -0.283 -0.165 -3.289 +1.79", "Si9 -0.290 1.740 -2.844 +0.84", "Si10 1.361 -1.124 -2.844 +0.84", "Si11 -1.928 -1.114 -2.824 +0.88", "Si12 -2.034 0.780 2.308 +1.09", "C13 1.289 2.580 1.596 +0.82", "Si14 -0.337 -2.158 2.307 +1.09", "C15 2.881 -0.178 1.595 +0.81", "Si16 1.282 2.561 -0.296 +0.62", "C17 1.257 0.721 4.084 +0.97", "Si18 -0.287 -0.167 -5.289 +1.01"]}, "references": {"Ti_Si(0)": "One Ti lies on a 4-fold site of Si, with 4 C at 2.00 to 2.02 Å. The site of Si that holds Ti is of kind 1 of 2, which has 4 C at 1.88 to 1.89 Å in the perfect crystal."}, "primitive_cell_Å": ["3.0779 0.0000 0.0000", "-1.5390 2.6655 0.0000", "0.0000 0.0000 10.0772"], "supercell_matrix": [[0, 4, 0], [2, -1, -1], [-5, -2, 0]], "nearest_image_Å": 12.3}, "run_times": ["r²SCAN relaxation in VASP, with core levels and a triplet's single point, 2 runs (160 to 161 atoms): 411 to 737 s each on 16 vCPUs (AMD EPYC).", "r²SCAN relaxation of the perfect cell in VASP, with core levels and Bader charges (160 atoms): 369 s on 16 vCPUs (AMD EPYC).", "r²SCAN single point in VASP, and its Bader charges in critic2, 3 runs (160 to 161 atoms): 189 to 319 s each on 16 vCPUs (AMD EPYC).", "r²SCAN single points without a core hole and with each, in VASP, from a semilocal warm-up, 4 runs (160 to 161 atoms): 379 to 1,035 s each on 16 vCPUs (AMD EPYC, Intel Xeon).", "HSE06 single point without a core hole, in VASP, from a semilocal warm-up, 3 runs (160 to 161 atoms): 464 to 1,060 s each on 16 vCPUs (AMD EPYC).", "HSE06 single point with a core hole, in VASP, from a semilocal warm-up, 7 runs (160 to 161 atoms): 397 to 1,567 s each on 16 vCPUs (AMD EPYC, Intel Xeon).", "PBEsol single points without a core hole and with each, in VASP, from a semilocal warm-up, 4 runs (160 to 161 atoms): 191 to 545 s each on 16 vCPUs (AMD EPYC, Intel Xeon).", "PBEsol single point without a core hole, in VASP, from a semilocal warm-up (160 atoms): 72 s on 16 vCPUs (AMD EPYC)."]}